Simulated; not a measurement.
{"formula": "MgSiP2", "space_group": "I-42d", "property": "the band gap in LAK, TASK, mTASK or HLE17, semilocal stand-ins for a hybrid", "method": {"name": "a meta-GGA made for gaps, starting from the crystal as relaxed in r²SCAN", "program": "VASP 6.6.1", "settings": {"functional": "LAK"}, "run_in": "LAK", "in_general": "Each meta-GGA is self-consistent on the ground state's structure and magnetic order, without spin–orbit coupling. In our tests against measured gaps, mean errors for s–p semiconductors and wide-gap insulators were: TASK +0.1 and −0.5 eV, mTASK +0.4 and +0.5, LAK −0.2 and −2.4, HLE17 −0.3 and −1.7, and r²SCAN −0.6 and −2.5. All were low for oxides with empty d shells, and TASK averaged −0.7 in oxides and fluorides. VASP gives the levels, and our own scripts find the band edges. Any check in GPAW calls Libxc through a wrapper of our own for LAK and HLE17, and makes some of its PAW files afresh."}, "values": {"band_gap_in_LAK_in_eV": 2.01, "excess_of_the_least_direct_gap_over_the_band_gap_in_LAK_in_eV": 0}, "structure": {"cell": {"a": 5.721, "c": 10.195}, "sites": [["Mg", "4a", 0, 0, 0], ["Si", "4b", 0, 0, 0.5], ["P", "8d", 0.2927, 0.25, 0.125]], "relaxed_in": "r²SCAN", "starting_structure": "a calculated one from the Open Quantum Materials Database"}, "notes_on_the_results": {"notes": ["Band gap in LAK, by VASP, on the structure that r²SCAN gave: 2.01 eV, direct, at Γ.", "Band gap in r²SCAN itself, by our DFT code in the ground state: 1.62 eV, direct, at Γ."]}, "run_times": {"this_calculation": ["VASP, LAK ground state and band-edge search (8 atoms, 75 k-points): 81 s on 16 vCPUs (Intel Xeon)."]}}